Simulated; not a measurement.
{"formula": "CsEr5S8", "space_group": "C2/m", "property": "effective masses", "method": {"name": "r²SCAN+rVV10 without spin–orbit coupling or phonons, as the bare bands' conductivity masses, averaged over each edge's carriers at 300 K", "program": "Our DFT code and BoltzTraP2 26.3.1", "known_error": "We have no test with 4f electrons in the core, and in our tests against HSE06 with spin–orbit coupling, r²SCAN's mean masses were 8% off for the electrons of 12 semiconductors and 13% off for the holes of nine, which were mostly too light."}, "notes": ["A carrier's mass is the harmonic mean over directions.", "The distance to the next band is the least at one k-point, among the states within 0.1 eV of the edge.", "Real 4f levels, which are left out, can lie within the gap, and then take the place of a band edge.", "Coordinates of k are in the reciprocal axes of the conventional cell.", "The remaining notes are on the crystal's structure and ground state.", "Er is calculated as trivalent, with its 4f electrons held in the core, so their moment and levels are left out. Its PAW file is pslibrary's, regenerated with an added f projector that was set by agreement with VASP.", "The gap in r²SCAN+rVV10 is usually too narrow, but the 4f levels that are left out, above all Pr's and Tb's, can really lie inside a wide gap, and make the real one narrower still."], "structure": {"cell": {"a": 20.03, "b": 3.928, "c": 9.529, "beta": 103.7}, "sites": [["Cs", "2a", 0, 0, 0], ["Er", "2d", 0, 0.5, 0.5], ["Er", "4i", 0.1566, 0, 0.4507], ["Er", "4i", 0.2017, 0, 0.8413], ["S", "4i", 0.078, 0, 0.6473], ["S", "4i", 0.2716, 0, 0.3535], ["S", "4i", 0.33, 0, 0.0032], ["S", "4i", 0.4171, 0, 0.6872]], "relaxed_in": "r²SCAN+rVV10", "starting_structure": "a calculated one from the Alexandria database"}, "values": {"electron_mass_mₑ": 0.6, "electron_masses_by_direction_mₑ": {"along b": 0.27, "at 26° from the normal to the ab plane": 1.3, "at 3° from [10−1]": 2.0}, "electron_density_of_states_mass_mₑ": 0.84, "effective_density_of_conduction_states_at_300_K_per_cm3": 1.9e+19, "conduction_bottom_at": "zone-boundary point k = (1, 0, 0)", "distance_to_the_next_conduction_band_eV": 0.44, "hole_mass_mₑ": 1.3, "hole_masses_by_direction_mₑ": {"along b": 0.94, "normal to the bc plane": 1.0, "along c": 3.3}, "hole_density_of_states_mass_mₑ": 2.0, "effective_density_of_valence_states_at_300_K_per_cm3": 6.9e+19, "valence_top_at": "Γ", "distance_to_the_next_valence_band_eV": 0.0}, "ground_state": {"method": "r²SCAN+rVV10", "program": "our DFT code", "energy_above_hull_meV_per_atom": 14, "magnetic_order_without_4f_moments": "none"}, "run_times": {"this_property": ["Our DFT code, r²SCAN+rVV10 single point with band energies, 6 runs (14 atoms, 24 k-points): from 5 s (bands at 48 k-points) to 23 s (bands at 320 k-points) on 16 vCPUs, summing to 82 s.", "BoltzTraP2, band interpolation and Boltzmann transport (14 atoms, 6 bands, 808 irreducible k-points): 25 s on 4 vCPUs (Intel Xeon).", "Together these used 24 vCPU-minutes."]}}